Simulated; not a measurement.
{"formula": "TiTaCo2", "space_group": "Fm-3m", "property": "magnetic ground state among collinear orders", "method": {"name": "r²SCAN", "program": "dft", "known_error": "On metals of V to Ni other than oxides and halides in our tests, it told rightly whether a magnet has a net moment or is an antiferromagnet in 82 of 96, made strong magnets' net moments 14% too large on average, and gave moments to 13 of 22 that have no magnetic order. Its competing phases and elements may have used any of our builds. Put on one zero, their energies agreed within 0.13 meV per atom in nine of ten, but about one magnetic run in fifty ended in another state."}, "notes": ["The moments are spins alone, and a site's is that within a sphere whose radius is about 0.4 of its atom's shortest bond.", "The values with spin–orbit coupling rest on a further run, with no atom moved and the spins started along c. All the others leave it out.", "The polarisation is averaged over about 0.1 eV.", "Moments that are too large can reverse the polarisation's sign, as they do in iron.", "r²SCAN puts the magnetic metals Cr, Fe and Co too low in energy beside many of their compounds, so one that has been made can seem unstable, most of all where that element is among its competing phases.", "In our tests r²SCAN made most magnetic metals' net moments too large, a few by over half. A weak moment can be several times too large, and even a large one may not be real."], "caution": "Some of these results are doubtful; see the notes after them.", "values": {"magnetic_order": "ferromagnetic", "kind_of_order_is_decided_in_this_method": true, "net_moment_μB_per_formula_unit": 2.86, "magnetisation_T": 0.6, "site_moments_μB": {"Ti": 0.05, "Ta": 0.04, "Co": 1.5}, "spin_polarisation_at_fermi_level_percent": 79, "with_spin_orbit": {"sizes_of_spin_moments_μB": {"Co": 1.5}, "net_spin_moment_μB_per_formula_unit": 2.87}, "without_it_on_the_same_k_points": {"sizes_of_spin_moments_μB": {"Co": 1.5}, "net_spin_moment_μB_per_formula_unit": 2.88}, "list_of_orders": [{"order": "parallel spins", "energy_meV_per_magnetic_atom": 0}, {"order": "spins opposed in 1/6 of the Co–Co pairs at 3.03 Å and 1/3 at 4.28 Å", "energy_meV_per_magnetic_atom": 27}, {"order": "spins opposed in 1/3 of the Co–Co pairs at 3.03 Å and half at 4.28 Å", "energy_meV_per_magnetic_atom": 32}, {"order": "spins opposed in half of the Co–Co pairs at 3.03 Å and half at 4.28 Å", "energy_meV_per_magnetic_atom": 41}, {"order": "spins opposed in all of the Co–Co pairs at 3.03 Å and none at 4.28 Å", "energy_meV_per_magnetic_atom": 65}]}, "structure": {"cell": {"a": 6.058}, "sites": [["Ti", "4a", 0, 0, 0], ["Ta", "4b", 0.5, 0.5, 0.5], ["Co", "8c", 0.25, 0.25, 0.25]], "relaxed_in": "r²SCAN", "starting_structure": "a calculated one from the Alexandria database"}, "ground_state": {"method": "r²SCAN", "program": "dft", "energy_above_hull_meV_per_atom": 19}, "notes_on_the_results": {"notes": ["By their coarse meshes of k-points, the list's energies can be several meV off.", "The crystal's relaxation began in space group Pmmn with 8 atoms in the primitive cell, and ended within 0.03 Å of the higher symmetry of space group Fm-3m.", "This is the lowest state found from 14 collinear starts. The list's distances and energies, per Co, are from rougher runs with fewer k-points, on the structure relaxed from parallel spins. With the two compared states relaxed and with the full k-points, the best other state lies 16.8 meV per Co higher. The best other state turns over less often than the simplest orders do, as with two layers up and two down, or unevenly, as with one spin in four. Against parallel spins, the lowest of the simplest lies at +55 meV per Co with the full k-points. The list leaves out further states, from +51 up."]}}